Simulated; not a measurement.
{"formula": "K2PtRh2O6", "space_group": "C2/m", "property": "spin–orbit splittings at the band edges", "method": {"name": "r²SCAN with spin–orbit coupling", "program": "dft", "known_error": "In our tests on 11 semiconductors with no atom heavier than tellurium, r²SCAN's split-off energies were typically 5% under the measured ones (in Carrier and Wei, arXiv:cond-mat/0403409), while its gaps are usually too narrow, and its spin splittings have had only one test against measurement (Sakano et al., arXiv:1205.3005)."}, "notes": ["The bands, and so the gap, were made self-consistent with spin–orbit coupling, with no atom moved.", "The crystal has an inversion, which with time reversal keeps every level twofold, so no band's spins are split.", "Coordinates of k are in the reciprocal axes of the conventional cell.", "The remaining notes are on the crystal's structure and ground state.", "In our tests on compounds of Rh, Ir, Pd, Pt or Au with oxygen or a halogen, the gap in r²SCAN was typically 30 to 50% narrower than HSE06's, which may itself be too wide."], "structure": {"cell": {"a": 5.419, "b": 9.387, "c": 6.206, "beta": 107.41}, "sites": [["K", "4g", 0, 0.1687, 0], ["Pt", "2c", 0, 0, 0.5], ["Rh", "4h", 0, 0.3336, 0.5], ["O", "4i", 0.2745, 0, 0.3337], ["O", "8j", 0.2223, 0.1655, 0.6658]], "relaxed_in": "r²SCAN", "starting_structure": "a calculated one from the Alexandria database"}, "values": {"r²SCAN_gap_without_the_coupling_eV": 1.74, "r²SCAN_gap_with_the_coupling_eV": 1.75, "valence_top_at": "near k = (0.15, 0.33, 0.39)", "conduction_bottom_at": "near k = (0.59, 0, −0.51)", "valence_spin_splitting_meV": 0, "valence_spin_splitting_coefficient_α_eV_Å": 0, "conduction_spin_splitting_meV": 0, "conduction_spin_splitting_coefficient_α_eV_Å": 0}, "ground_state": {"method": "r²SCAN", "program": "dft", "energy_above_hull_meV_per_atom": 0, "magnetic_order": "none"}, "notes_on_the_results": {"notes": ["Without the coupling, neither edge is a threefold level that lies clear of the other bands, so no split-off energy is given."]}, "run_times": {"this_property": ["r²SCAN+SOC single point with band energies (11 atoms, 80 k-points, with a search for the band edges over many further k-points): 10 s on 16 vCPUs (AMD EPYC)."]}}